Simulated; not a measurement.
{"formula": "Cu3Au", "space_group": "Pm-3m", "property": "vacancy", "of": {"defect": "Au vacancy", "ends_as": "Cu on Au's site, 4.6 Å from a vacancy of Cu", "charge": 0}, "method": {"name": "r²SCAN supercell, relaxed in a fixed cell", "program": "dft", "known_error": "In 25 pure metals the vacancy's energy was 0.3 eV from the measured one on average and up to 1.1 eV off; no alloy or metallic compound was checked, and of magnetic compounds only two oxides, whose O vacancies were 0.3 and 0.9 eV too high."}, "notes": ["Those differ slightly, which adds to the error of any difference between the runs, and can by itself fail a check.", "It is in a supercell of 64 atoms that repeats every 10.6 Å.", "In the compound the chemical potential of Au is at most its element's, and wherever it is lower, the vacancy costs less by as much.", "The values leave out spin–orbit coupling."], "caution": "Some of these results are doubtful; see the notes after them.", "structure": {"cell": {"a": 3.734}, "sites": [["Cu", "3c", 0, 0.5, 0.5], ["Au", "1a", 0, 0, 0]], "relaxed_in": "r²SCAN", "starting_structure": "a measured one from the Crystallography Open Database"}, "values": {"formation_energy_with_its_atom_put_in_its_element_eV": 1.12, "the_same_with_no_atom_moved_eV": 1.8, "element_as": "fcc Au (space group Fm-3m)", "change_of_net_moment_muB": 0.0}, "ground_state": {"method": "r²SCAN", "program": "dft", "energy_above_hull_meV_per_atom": 0, "magnetic_order": "none"}, "notes_on_the_results": {"notes": ["The energy with no atom moved is rough, since it adds the gain by relaxing as found on the relaxation's coarser k-points.", "Relaxing moves the nearest atoms: 12 Cu by 0.06 Å inwards. One Cu atom moves into the empty site and leaves its own, so the defect is an antisite, 4.6 Å from a vacancy of Cu. The distances that shorten by 0.4 Å or more, to under 3.6 Å, are 1 Cu–Cu from 6.47 to 2.58 Å, 2 Cu–Cu from 5.28 to 2.58 Å, 2 Cu–Cu from 5.90 to 2.58 Å, 1 Cu–Cu from 3.73 to 2.58 Å, 2 Cu–Cu from 4.57 to 2.59 Å and 2 Cu–Cu from 6.99 to 2.59 Å.", "A learned potential (PET-OMat) gave DFT its first guess, and found no other low minimum by pushing the atoms around this vacancy. The potential also relaxed nearby atoms of other elements into the empty site. Only its lowest result was a further starting structure for DFT, with one Cu moved in from 4.6 Å away, though the nearest Cu lies at 2.6 Å. That led to the lowest form. A form with the site still empty could persist behind a barrier, which wasn't calculated. Such a search can miss a still lower form. Also relaxed: the same site from its first guess, 0.53 eV higher (its largest move is Cu's 0.07 Å)."]}, "run_times": {"this_property": ["The learned potential PET-OMat, relaxations of a supercell with a vacancy (63 atoms, 1 defect position): 36 s on 16 vCPUs (AMD EPYC).", "r²SCAN relaxation in a fixed cell (63 atoms, 3×3×3 k-mesh, 4 steps): 99 s on 16 vCPUs (AMD EPYC).", "r²SCAN single point, 3 runs (63 atoms): from 67 s to 2.1 min (both of those: 3×3×3 k-mesh, spin-polarised) on 16 vCPUs, summing to 5.0 min.", "r²SCAN single point, 3 runs: from 3 s (4 atoms, 432 k-points) to 1.8 min (63 atoms, 3×3×3 k-mesh) on 4 vCPUs, summing to 2.0 min.", "r²SCAN relaxation in a fixed cell, 2 runs (3×3×3 k-mesh, 4 steps): 74 s (64 atoms) and 3.8 min (63 atoms) on 16 vCPUs (Intel Xeon).", "r²SCAN single point, 2 runs (63 atoms, 3×3×3 k-mesh, spin-polarised): 8.2 to 21 min each on 4 vCPUs (Intel Xeon).", "r²SCAN single point (63 atoms, 6×6×6 k-mesh): 5.6 min on 16 vCPUs (Intel Xeon).", "Together these used 6.8 vCPU-hours.", "Its runs, timed or not, include those on the perfect crystal, but not any shared ones behind its element's energy.", "Besides those, the learned potential PET-OMat, relaxations with an atom of another element moved into the empty site: 23 min on 16 vCPUs (AMD EPYC), for 64 vacancies at once."]}}